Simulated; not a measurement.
{"formula": "Ca6MgZn5", "space_group": "Cmmm", "property": "plasma frequency and Fermi velocity", "method": {"name": "r²SCAN", "program": "The DFT code and BoltzTraP2 26.3.1", "known_error": "In our tests on 28 metals, its plasma frequencies missed the measured ones by 13% in the median and were mostly too high, most of all in the magnets Fe and FeSn, at 1.7 and 2.6 times the measured."}, "notes": ["BoltzTraP2 interpolated the bands from 16704 irreducible k-points. The sums over the Fermi surface are at 300 K, without spin–orbit coupling. The plasma frequency is Drude's, unscreened. All electrons are taken to have one mean free path λ, which isn't calculated. Correlations that make electrons heavier are left out."], "structure": {"cell": {"a": 5.219, "b": 15.711, "c": 7.443}, "sites": [["Ca", "4k", 0, 0, 0.2649], ["Ca", "8n", 0, 0.3282, 0.2547], ["Mg", "2b", 0.5, 0, 0], ["Zn", "2c", 0.5, 0, 0.5], ["Zn", "4i", 0, 0.1548, 0], ["Zn", "4j", 0, 0.1667, 0.5]], "relaxed_in": "r²SCAN", "starting_structure": "a calculated one from the Alexandria database"}, "values": {"plasma_frequency_eV": 4.95, "rms_fermi_velocity_1e5_m_per_s": 6.14, "resistivity_times_mean_free_path_1e-16_ohm_m2": 13.2, "lowest_plasma_frequency_eV": 4.69, "highest_plasma_frequency_eV": 5.35, "resistivity_times_mean_free_path_along_best_axis_1e-16_ohm_m2": 11.6, "resistivity_times_mean_free_path_along_worst_axis_1e-16_ohm_m2": 14.5}, "ground_state": {"method": "r²SCAN", "program": "dft", "energy_above_hull_meV_per_atom": 33, "magnetic_order": "none"}, "notes_on_the_results": {"notes": ["The plasma frequency is 5.35 eV along c, 4.80 along a and 4.69 along b, with a root mean square of 4.95. On their own k-mesh, these sums have 0.63 states per eV and atom at the Fermi level.", "The resistivity times λ is 11.6 × 10⁻¹⁶ Ω m² along c, 13.7 along a and 14.5 along b, with a harmonic mean of 13.2."]}, "run_times": {"this_property": ["r²SCAN single point with band energies, 22 runs (12 atoms, 144 k-points): from 9 s (bands at 60 k-points) to 80 s (bands at 2,169 k-points) on 16 vCPUs (AMD EPYC), summing to 18 min.", "BoltzTraP2, band interpolation and Boltzmann transport, 5 runs (12 atoms, 10 bands): from 5 s (60 irreducible k-points) to 30 s (2,169 irreducible k-points) on 4 vCPUs (Intel Xeon), summing to 58 s.", "BoltzTraP2, band interpolation and Boltzmann transport, 2 runs (12 atoms, 10 bands): 3.1 min (5,941 irreducible k-points) and 23 min (16,704 irreducible k-points) on 32 vCPUs (AMD EPYC).", "Together these used 18 vCPU-hours."]}}